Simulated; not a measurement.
{"formula": "MgFeV(P2O7)2", "space_group": "P1", "property": "altermagnetism and spin splitting", "method": {"name": "r²SCAN+U (U = 2.5 eV on Fe and 1 eV on V)", "program": "dft", "known_error": "Its classing of a given order agreed with a second analysis for all 137 antiferromagnets in our tests, so it is as sure as the calculated order and structure."}, "notes": ["These values belong to the calculated collinear order, which may well not be the real one, and another order would have others.", "In the calculated order, spins are opposed in all of the Fe–Fe pairs at 4.85 Å and in all of the V–V pairs at 4.85 Å. The real crystal's pattern can be another.", "The remaining notes are on the crystal's structure and ground state.", "In our tests on oxides, the gap in r²SCAN with a U missed measured ones by 0.5 eV on average, and was about as often too wide as too narrow.", "r²SCAN+U can choose the wrong magnetic order, or give one to a crystal that really has none."], "caution": "The crystal's structure or ground state is in some doubt; see the notes after the results.", "values": {"is_altermagnet": false, "largest_spin_moment_within_a_sphere_μB": 4.04}, "structure": {"cell": {"a": 4.849, "b": 6.981, "c": 8.017, "alpha": 91.5, "beta": 90.49, "gamma": 112.46}, "sites": [["Mg", "1a", -0.1758, -0.0242, 0.0025], ["Fe", "1a", 0.5921, 0.9026, 0.4], ["V", "1a", 0.1623, 0.4607, 0.8789], ["P", "1a", -0.0253, 0.654, 0.2114], ["P", "1a", 0.2035, 0.1151, 0.6076], ["P", "1a", 0.5525, 0.2412, 0.0983], ["P", "1a", 0.7931, 0.7078, 0.7095], ["O", "1a", 0.1275, 0.6504, 0.0474], ["O", "1a", 0.1827, 0.6914, 0.3583], ["O", "1a", 0.2898, 0.3178, 0.7048], ["O", "1a", 0.2508, 0.2448, 0.0472], ["O", "1a", 0.467, 0.0583, 0.5681], ["O", "1a", 0.5314, 0.0464, 0.1869], ["O", "1a", 0.592, 0.6909, 0.861], ["O", "1a", 0.6475, 0.6966, 0.5419], ["O", "1a", 0.7135, 0.4284, 0.2262], ["O", "1a", 0.7459, 0.2461, 0.946], ["O", "1a", 0.8148, 0.8045, 0.2011], ["O", "1a", 0.9826, 0.581, 0.7164], ["O", "1a", 1.0033, 0.0952, 0.458], ["O", "1a", 1.0117, 0.951, 0.7489]], "relaxed_in": "r²SCAN+U (U = 2.5 eV on Fe and 1 eV on V)", "starting_structure": "a calculated one from the Alexandria database"}, "ground_state": {"method": "r²SCAN+U", "program": "dft", "energy_above_hull_meV_per_atom": 37, "magnetic_order": "antiferromagnetic"}, "notes_on_the_results": {"notes": ["It isn't an altermagnet, since a translation takes one spin's atoms to the other's, which makes the two spins' bands the same at every k-point. None of the orders that were searched is one.", "The remaining notes are on the crystal's structure and ground state.", "The crystal's relaxation moved far from the starting structure."]}}